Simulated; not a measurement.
{"formula": "YPd5As2", "space_group": "Immm", "property": "Bader charges", "method": {"name": "r²SCAN, with Bader's analysis of the density", "program": "our DFT code", "known_error": "In our tests on over 100 crystals, our DFT code's and VASP's mean charges of an element differed by 0.01 e in the median, and by about 0.3 e at most, in perchlorates, where our DFT code's match a calculation with all the electrons."}, "notes": ["Sites are numbered by element in the order of the structure's list, and are given only where an element's atoms differ by 0.05 e or more.", "A Bader charge is not an oxidation state: in a salt it's usually smaller, and in an alloy it also counts how the atoms share the space.", "Our own script averages the atoms' charges, and gives any maximum of the density on a bond between two like atoms of a non-metal or metalloid to those atoms.", "Electrons between the atoms, as in an electride, count as an atom's unless the density has a maximum there."], "structure": {"cell": {"a": 4.051, "b": 7.225, "c": 9.443}, "sites": [["Y", "2a", 0, 0, 0], ["Pd", "2d", 0.5, 0, 0.5], ["Pd", "8l", 0, 0.1951, 0.3524], ["As", "4j", 0.5, 0, 0.2434]], "relaxed_in": "r²SCAN", "starting_structure": "a calculated one from the Alexandria database"}, "values": {"mean_charges_e": {"Y": 1.85, "Pd": -0.28, "As": -0.23}, "charges_of_unlike_sites_e": {"Pd1": -0.2, "Pd2": -0.3}, "mean_basin_volumes_Å3": {"Y": 16.1, "Pd": 17.7, "As": 16.8}}, "ground_state": {"method": "r²SCAN", "program": "our DFT code", "energy_above_hull_meV_per_atom": 64, "magnetic_order": "none"}, "run_times": {"this_property": ["Our DFT code, r²SCAN single point with Bader charges (8 atoms, 720 k-points): 39 s on 4 vCPUs (AMD EPYC)."]}}